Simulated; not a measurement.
{"material": "Au(111) on Bi₂O₃(010) (bismite structure)", "family": "metal films on oxides and halides", "design": {"metal": "Au(111)", "substrate": "Bi2O3(010)"}, "interface": "Au(111) on Bi₂O₃(010) (bismite structure)", "metal_structure": "fcc", "model": "A clean film on a clean face, at 0 K. It is strained to a common cell with at least six of its atoms to a layer, and never to a smaller one or a multiple of that, even where the two lattices match, so it usually meets the face at many different sites. The work of adhesion is the work to part them, or twice the metal's surface energy if that is less. The contact angle follows from it by the Young–Dupré equation.", "method": "r²SCAN+rVV10 with PAW at 450 eV, in the DFT code. The learned potential PET-MAD searched for the face's reconstruction and the film's placing, and DFT relaxed the lowest that it found, with the ceramic's lower half held and the film's outer layers rigid. There is no dipole correction. Each material's crystal and surface energy, and an insulator's band edges, were calculated once beforehand, and aren't among this design's timed runs.", "check_against_measurements": {"summary": "The work of adhesion was compared with published wetting, mostly read at second hand (Harding 1970, Ogino 1973, Li 1992, Gladkikh 2015, and others). Nearly all is of liquid drops, whose works were divided by 0.78, the median ratio of the liquids' measured tensions to the calculated surface energies. On 46 pairs, changes were 0.73 J/m² off, against 0.84 for predicting none, but changes of substrate alone were no better than predicting none, and Fe, Co and Ni on silica came out about 1 J/m² too low. So the least change is supported only for a change of metal. A single contact angle, fitted to all pairs, does better, at 0.60. Pairs that reacted in the laboratory were left out, though some are allowed here, such as Ti on MgO. The angle was not scored, and the height and the barrier are unchecked. Three pairs that were found later, on Y₂O₃ and BaTiO₃, were missed by 0.4 to 0.6 J/m², and leave those figures nearly as they are. Only 16 of the listed crystals were compared, so the rest are unchecked, as are films of Sb, Bi and compounds.", "properties": {"work of adhesion": {"bar": "missed, with an error in a change of 0.73 J/m² where at most 0.45 was allowed, and 73% of signs right where 80% were needed", "least_change_taken_as_resolved": "0.8 J/m²"}}, "failed": {"a work of adhesion's change between two substrates": "an error in a change of 0.68 J/m², against a bar of 0.45 and 0.60 for predicting no change"}}, "warnings": ["There is no spin–orbit coupling, which weakens the bonds of metallic bismuth, and lowers the conduction edge of a compound of lead or bismuth."], "work_of_adhesion_J_per_m2": 0.59, "work_to_part_J_per_m2": 0.59, "work_to_part_before_sides_relax_J_per_m2": 0.69, "work_to_part_by_PET_MAD_J_per_m2": 0.23, "given_back_as_sides_relax_J_per_m2": {"film": 0.04, "ceramic": 0.06}, "contact_angle_degrees": 121, "metal_surface_energy_J_per_m2": 1.22, "ceramic_surface_energy_mean_of_both_faces_J_per_m2": 0.48, "first_layer_above_highest_ceramic_atom_angstrom": 2.37, "first_layer_to_nearest_ceramic_atom": {"Au–O": {"least_angstrom": 2.36, "mean_angstrom": 3.47, "film_atoms": 16, "film_atoms_near_the_least": 3, "near_means_within_angstrom": 0.35}, "Au–Bi": {"least_angstrom": 2.84, "mean_angstrom": 3.53, "film_atoms": 16, "film_atoms_near_the_least": 5, "near_means_within_angstrom": 0.35}}, "in_the_top_angstrom_of_a_cell_of_the_bare_face": "1 O and 1 Bi", "area_angstrom2": 120.7, "film_principal_strains": [0.0274, 0.0089], "angle_as_laid_between_film_shortest_in_plane_bond_and_face_shortest_repeat_degrees": 0.0, "k_mesh": [4, 2, 1], "electron_barrier_with_HSE06_edges_eV": 1.71, "ceramic_HSE06_gap_on_its_mesh_eV": 3.32, "barrier_range_over_the_middle_atoms_eV": 0.12, "barrier_definition": "The bulk's HSE06 conduction edge, lined up on the electrostatic potential at the slab's middle atoms, less the slab's r²SCAN+rVV10 Fermi level. The range is the span of those atoms' line-ups. That span is between single sites of a thin, relaxed slab, and isn't the mean's error. In 173 test designs the innermost atoms alone moved the mean by at most about 0.25 eV.", "bulk_HSE06_and_r2SCAN_edges_seconds_on_16_CPUs": 382, "crystals": ["Bi₂O₃ is indexed in P21/c, with a = 5.855 Å, b = 8.078 Å, c = 7.450 Å, β = 112.7°, as DFT relaxed it. It started from the Crystallography Open Database's entry 1526458, which PET-MAD relaxed first."], "structure_relaxed_by_PET_MAD": {"cell_angstrom": [[-2.259, 5.402, 0.0], [-20.091, -5.402, 0.0], [0.0, 0.0, 35.955]], "elements": ["O", "O", "O", "Bi", "Bi", "Bi", "O", "O", "O", "Bi", "Bi", "Bi", "O", "O", "O", "O", "O", "O", "Bi", "Bi", "Bi", "O", "O", "O", "Bi", "Bi", "Bi", "O", "O", "O", "O", "O", "O", "Bi", "Bi", "Bi", "O", "O", "O", "Bi", "Bi", "Bi", "O", "O", "O", "O", "O", "O", "Bi", "Bi", "Bi", "O", "O", "O", "Bi", "Bi", "Bi", "O", "O", "O", "O", "O", "O", "Bi", "Bi", "Bi", "O", "O", "O", "Bi", "Bi", "Bi", "O", "O", "O", "O", "O", "O", "Bi", "Bi", "Bi", "O", "O", "O", "Bi", "Bi", "Bi", "O", "O", "O", "O", "O", "O", "Bi", "Bi", "Bi", "O", "O", "O", "Bi", "Bi", "Bi", "O", "O", "O", "O", "O", "O", "Bi", "Bi", "Bi", "O", "O", "O", "Bi", "Bi", "Bi", "O", "O", "O", "Au", "Au", "Au", "Au", "Au", "Au", "Au", "Au", "Au", "Au", "Au", "Au", "Au", "Au", "Au", "Au", "Au", "Au", "Au", "Au", "Au", "Au", "Au", "Au", "Au", "Au", "Au", "Au", "Au", "Au", "Au", "Au", "Au", "Au", "Au", "Au", "Au", "Au", "Au", "Au", "Au", "Au", "Au", "Au", "Au", "Au", "Au", "Au", "Au", "Au", "Au", "Au", "Au", "Au", "Au", "Au", "Au", "Au", "Au", "Au", "Au", "Au", "Au", "Au"], "positions_angstrom": [[-3.211, 4.052, 5.5], [-8.402, -1.35, 5.5], [-15.852, -1.35, 5.5], [-2.568, -0.028, 5.571], [-10.019, -0.028, 5.571], [-17.469, -0.028, 5.571], [-1.508, 1.498, 6.56], [-8.958, 1.498, 6.56], [-16.408, 1.498, 6.56], [-6.741, 2.473, 6.684], [-11.932, -2.929, 6.684], [-19.382, -2.929, 6.684], [-4.314, 1.366, 6.834], [-11.765, 1.366, 6.834], [-16.956, -4.035, 6.834], [-5.395, 4.265, 7.316], [-10.586, -1.137, 7.316], [-18.036, -1.137, 7.316], [-2.823, 3.065, 7.325], [-10.273, 3.065, 7.325], [-15.464, -2.336, 7.325], [-5.839, -1.447, 7.411], [-13.289, -1.447, 7.411], [-20.74, -1.447, 7.411], [-4.737, 0.155, 8.508], [-12.188, 0.155, 8.508], [-19.638, 0.155, 8.508], [-6.564, 1.534, 8.543], [-14.015, 1.534, 8.543], [-19.206, -3.868, 8.543], [-2.799, 1.45, 9.518], [-10.25, 1.45, 9.518], [-15.44, -3.952, 9.518], [-1.083, 0.109, 9.622], [-8.533, 0.109, 9.622], [-15.983, 0.109, 9.622], [-4.46, 3.967, 10.712], [-9.65, -1.435, 10.712], [-17.101, -1.435, 10.712], [-6.643, 2.938, 10.757], [-11.834, -2.463, 10.757], [-19.284, -2.463, 10.757], [-6.852, -1.268, 10.879], [-14.303, -1.268, 10.879], [-21.753, -1.268, 10.879], [-0.595, 1.24, 11.366], [-8.046, 1.24, 11.366], [-15.496, 1.24, 11.366], [-3.114, 2.457, 11.454], [-10.565, 2.457, 11.454], [-15.756, -2.944, 11.454], [-5.283, 1.427, 11.466], [-12.733, 1.427, 11.466], [-17.924, -3.975, 11.466], [-6.388, -0.121, 12.61], [-13.838, -0.121, 12.61], [-21.288, -0.121, 12.61], [-6.909, 3.907, 12.72], [-12.1, -1.495, 12.72], [-19.55, -1.495, 12.72], [-3.191, 3.906, 13.603], [-8.389, -1.485, 13.655], [-15.83, -1.482, 13.62], [-2.698, -0.135, 13.726], [-10.147, -0.11, 13.774], [-17.586, -0.109, 13.743], [-1.566, 1.422, 14.836], [-9.031, 1.437, 14.886], [-16.472, 1.437, 14.879], [-6.864, 2.452, 14.909], [-12.051, -2.925, 14.927], [-19.497, -2.939, 14.874], [-4.353, 1.235, 14.985], [-11.802, 1.266, 15.027], [-16.985, -4.152, 14.996], [-5.407, 4.126, 15.456], [-10.603, -1.253, 15.497], [-18.047, -1.27, 15.457], [-2.916, 2.936, 15.552], [-10.363, 2.974, 15.597], [-15.571, -2.442, 15.58], [-5.963, -1.427, 15.609], [-13.409, -1.404, 15.637], [-20.853, -1.429, 15.594], [-4.853, 0.135, 16.738], [-12.315, 0.155, 16.761], [-19.754, 0.122, 16.732], [-6.558, 1.511, 16.866], [-14.025, 1.532, 16.895], [-19.215, -3.918, 16.832], [-2.908, 1.435, 17.781], [-10.354, 1.444, 17.964], [-15.573, -3.894, 17.833], [-1.094, 0.076, 17.776], [-8.544, 0.11, 18.0], [-16.021, 0.14, 17.864], [-4.429, 3.89, 18.884], [-9.642, -1.459, 19.086], [-17.131, -1.443, 18.971], [-6.586, 3.037, 19.072], [-11.827, -2.279, 19.143], [-19.279, -2.4, 19.046], [-6.918, -1.244, 19.216], [-14.426, -1.154, 19.065], [-21.809, -1.236, 18.946], [-0.659, 1.274, 19.471], [-8.036, 1.326, 19.652], [-15.588, 1.385, 19.534], [-3.072, 2.4, 19.664], [-10.547, 2.431, 19.837], [-15.76, -2.937, 19.717], [-5.239, 1.456, 19.727], [-12.825, 1.558, 19.92], [-17.944, -3.971, 19.763], [-6.298, -0.001, 20.873], [-14.039, 0.064, 20.823], [-21.38, -0.068, 20.71], [-6.831, 4.039, 20.979], [-12.333, -1.279, 21.002], [-19.801, -1.565, 20.979], [-25.392, 3.452, 23.29], [-24.275, 0.767, 23.333], [-26.079, -1.586, 23.174], [-27.118, 1.178, 23.375], [-29.009, -1.579, 23.452], [-32.973, 1.503, 23.306], [-30.1, 1.235, 23.38], [-31.798, -1.186, 23.356], [-33.587, -3.599, 23.395], [-34.614, -0.954, 23.308], [-36.656, -3.136, 23.371], [-38.448, -5.404, 23.36], [-37.861, -0.458, 23.382], [-39.565, -2.728, 23.344], [-21.323, 0.427, 23.525], [-22.411, 3.092, 23.251], [-23.842, 4.034, 25.721], [-22.732, 1.378, 25.741], [-24.546, -1.022, 25.652], [-25.633, 1.7, 25.768], [-27.416, -0.674, 25.683], [-29.227, -3.138, 25.794], [-28.566, 2.045, 25.69], [-30.329, -0.397, 25.764], [-32.129, -2.806, 25.75], [-33.291, -0.116, 25.71], [-35.06, -2.472, 25.714], [-36.877, -4.796, 25.762], [-36.191, 0.2, 25.695], [-38.017, -2.089, 25.758], [-39.812, -4.414, 25.771], [-41.0, -1.731, 25.713], [-19.992, -0.719, 28.088], [-21.121, 1.982, 28.088], [-22.927, -0.381, 28.088], [-24.056, 2.32, 28.088], [-25.862, -0.044, 28.088], [-27.667, -2.407, 28.088], [-26.991, 2.657, 28.088], [-28.797, 0.294, 28.088], [-30.602, -2.069, 28.088], [-31.732, 0.632, 28.088], [-33.537, -1.732, 28.088], [-35.342, -4.095, 28.088], [-34.667, 0.969, 28.088], [-36.472, -1.394, 28.088], [-38.278, -3.757, 28.088], [-39.407, -1.056, 28.088], [-25.411, 3.332, 30.455], [-24.282, 0.632, 30.455], [-26.087, -1.732, 30.455], [-27.216, 0.969, 30.455], [-29.022, -1.394, 30.455], [-33.087, 1.644, 30.455], [-30.152, 1.307, 30.455], [-31.957, -1.056, 30.455], [-33.762, -3.42, 30.455], [-34.892, -0.719, 30.455], [-36.697, -3.082, 30.455], [-38.503, -5.445, 30.455], [-37.827, -0.381, 30.455], [-39.632, -2.744, 30.455], [-21.346, 0.294, 30.455], [-22.476, 2.995, 30.455]]}, "structure_relaxed_by_DFT": {"cell_angstrom": [[-2.259, 5.402, 0.0], [-20.091, -5.402, 0.0], [0.0, 0.0, 35.955]], "elements": ["O", "O", "O", "Bi", "Bi", "Bi", "O", "O", "O", "Bi", "Bi", "Bi", "O", "O", "O", "O", "O", "O", "Bi", "Bi", "Bi", "O", "O", "O", "Bi", "Bi", "Bi", "O", "O", "O", "O", "O", "O", "Bi", "Bi", "Bi", "O", "O", "O", "Bi", "Bi", "Bi", "O", "O", "O", "O", "O", "O", "Bi", "Bi", "Bi", "O", "O", "O", "Bi", "Bi", "Bi", "O", "O", "O", "O", "O", "O", "Bi", "Bi", "Bi", "O", "O", "O", "Bi", "Bi", "Bi", "O", "O", "O", "O", "O", "O", "Bi", "Bi", "Bi", "O", "O", "O", "Bi", "Bi", "Bi", "O", "O", "O", "O", "O", "O", "Bi", "Bi", "Bi", "O", "O", "O", "Bi", "Bi", "Bi", "O", "O", "O", "O", "O", "O", "Bi", "Bi", "Bi", "O", "O", "O", "Bi", "Bi", "Bi", "O", "O", "O", "Au", "Au", "Au", "Au", "Au", "Au", "Au", "Au", "Au", "Au", "Au", "Au", "Au", "Au", "Au", "Au", "Au", "Au", "Au", "Au", "Au", "Au", "Au", "Au", "Au", "Au", "Au", "Au", "Au", "Au", "Au", "Au", "Au", "Au", "Au", "Au", "Au", "Au", "Au", "Au", "Au", "Au", "Au", "Au", "Au", "Au", "Au", "Au", "Au", "Au", "Au", "Au", "Au", "Au", "Au", "Au", "Au", "Au", "Au", "Au", "Au", "Au", "Au", "Au"], "positions_angstrom": [[-3.211, 4.052, 5.5], [-8.402, -1.35, 5.5], [-15.852, -1.35, 5.5], [-2.568, -0.028, 5.571], [-10.019, -0.028, 5.571], [-17.469, -0.028, 5.571], [-1.508, 1.498, 6.56], [-8.958, 1.498, 6.56], [-16.408, 1.498, 6.56], [-6.741, 2.473, 6.684], [-11.932, -2.929, 6.684], [-19.382, -2.929, 6.684], [-4.314, 1.366, 6.834], [-11.765, 1.366, 6.834], [-16.956, -4.035, 6.834], [-5.395, 4.265, 7.316], [-10.586, -1.137, 7.316], [-18.036, -1.137, 7.316], [-2.823, 3.065, 7.325], [-10.273, 3.065, 7.325], [-15.464, -2.336, 7.325], [-5.839, -1.447, 7.411], [-13.289, -1.447, 7.411], [-20.74, -1.447, 7.411], [-4.737, 0.155, 8.508], [-12.188, 0.155, 8.508], [-19.638, 0.155, 8.508], [-6.564, 1.534, 8.543], [-14.015, 1.534, 8.543], [-19.206, -3.868, 8.543], [-2.799, 1.45, 9.518], [-10.25, 1.45, 9.518], [-15.44, -3.952, 9.518], [-1.083, 0.109, 9.622], [-8.533, 0.109, 9.622], [-15.983, 0.109, 9.622], [-4.46, 3.967, 10.712], [-9.65, -1.435, 10.712], [-17.101, -1.435, 10.712], [-6.643, 2.938, 10.757], [-11.834, -2.463, 10.757], [-19.284, -2.463, 10.757], [-6.852, -1.268, 10.879], [-14.303, -1.268, 10.879], [-21.753, -1.268, 10.879], [-0.595, 1.24, 11.366], [-8.046, 1.24, 11.366], [-15.496, 1.24, 11.366], [-3.114, 2.457, 11.454], [-10.565, 2.457, 11.454], [-15.756, -2.944, 11.454], [-5.283, 1.427, 11.466], [-12.733, 1.427, 11.466], [-17.924, -3.975, 11.466], [-6.388, -0.121, 12.61], [-13.838, -0.121, 12.61], [-21.288, -0.121, 12.61], [-6.909, 3.907, 12.72], [-12.1, -1.495, 12.72], [-19.55, -1.495, 12.72], [-3.218, 3.893, 13.622], [-8.405, -1.5, 13.675], [-15.853, -1.492, 13.623], [-2.697, -0.139, 13.725], [-10.142, -0.118, 13.77], [-17.586, -0.114, 13.728], [-1.586, 1.418, 14.859], [-9.047, 1.424, 14.916], [-16.492, 1.434, 14.89], [-6.879, 2.45, 14.904], [-12.067, -2.926, 14.906], [-19.515, -2.938, 14.861], [-4.367, 1.234, 14.984], [-11.817, 1.259, 15.012], [-17.003, -4.149, 14.978], [-5.43, 4.134, 15.463], [-10.625, -1.252, 15.496], [-18.07, -1.26, 15.451], [-2.94, 2.929, 15.561], [-10.386, 2.957, 15.605], [-15.599, -2.449, 15.575], [-5.97, -1.427, 15.609], [-13.417, -1.4, 15.616], [-20.864, -1.42, 15.578], [-4.862, 0.121, 16.729], [-12.335, 0.137, 16.741], [-19.768, 0.119, 16.711], [-6.564, 1.498, 16.852], [-14.035, 1.523, 16.868], [-19.221, -3.918, 16.814], [-2.885, 1.452, 17.809], [-10.333, 1.455, 17.978], [-15.559, -3.871, 17.815], [-1.092, 0.096, 17.788], [-8.548, 0.112, 17.99], [-16.02, 0.163, 17.82], [-4.407, 3.915, 18.93], [-9.619, -1.44, 19.133], [-17.108, -1.412, 18.974], [-6.565, 3.029, 19.063], [-11.811, -2.272, 19.134], [-19.257, -2.381, 19.015], [-6.893, -1.267, 19.175], [-14.402, -1.14, 18.997], [-21.79, -1.223, 18.945], [-0.619, 1.283, 19.48], [-8.007, 1.302, 19.648], [-15.577, 1.388, 19.504], [-3.054, 2.415, 19.684], [-10.532, 2.428, 19.847], [-15.742, -2.92, 19.692], [-5.218, 1.451, 19.719], [-12.819, 1.554, 19.906], [-17.907, -3.954, 19.71], [-6.287, -0.022, 20.838], [-14.04, 0.05, 20.774], [-21.313, -0.046, 20.69], [-6.835, 4.016, 20.955], [-12.351, -1.302, 20.982], [-19.751, -1.544, 20.931], [-25.411, 3.461, 23.301], [-24.305, 0.765, 23.343], [-26.109, -1.571, 23.186], [-27.168, 1.185, 23.391], [-29.035, -1.541, 23.455], [-32.995, 1.51, 23.31], [-30.117, 1.247, 23.421], [-31.811, -1.179, 23.332], [-33.588, -3.634, 23.4], [-34.623, -0.979, 23.322], [-36.688, -3.124, 23.359], [-38.489, -5.401, 23.352], [-37.881, -0.447, 23.374], [-39.6, -2.726, 23.334], [-21.349, 0.428, 23.49], [-22.462, 3.093, 23.271], [-23.841, 4.027, 25.67], [-22.733, 1.367, 25.696], [-24.549, -1.021, 25.626], [-25.631, 1.701, 25.711], [-27.425, -0.664, 25.644], [-29.235, -3.142, 25.73], [-28.574, 2.059, 25.673], [-30.344, -0.411, 25.724], [-32.135, -2.81, 25.694], [-33.292, -0.124, 25.665], [-35.07, -2.507, 25.662], [-36.881, -4.804, 25.699], [-36.19, 0.168, 25.659], [-38.025, -2.099, 25.7], [-39.823, -4.425, 25.705], [-40.993, -1.736, 25.664], [-19.972, -0.729, 27.977], [-21.102, 1.972, 27.977], [-22.907, -0.392, 27.977], [-24.037, 2.309, 27.977], [-25.842, -0.054, 27.977], [-27.648, -2.417, 27.977], [-26.972, 2.647, 27.977], [-28.777, 0.284, 27.977], [-30.583, -2.08, 27.977], [-31.712, 0.621, 27.977], [-33.518, -1.742, 27.977], [-35.323, -4.105, 27.977], [-34.648, 0.959, 27.977], [-36.453, -1.404, 27.977], [-38.258, -3.768, 27.977], [-39.388, -1.067, 27.977], [-25.392, 3.322, 30.344], [-24.262, 0.621, 30.344], [-26.068, -1.742, 30.344], [-27.197, 0.959, 30.344], [-29.003, -1.404, 30.344], [-33.067, 1.634, 30.344], [-30.132, 1.296, 30.344], [-31.938, -1.067, 30.344], [-33.743, -3.43, 30.344], [-34.873, -0.729, 30.344], [-36.678, -3.092, 30.344], [-38.484, -5.456, 30.344], [-37.808, -0.392, 30.344], [-39.613, -2.755, 30.344], [-21.327, 0.284, 30.344], [-22.457, 2.984, 30.344]]}, "notes_on_the_results": {"warnings": ["The ceramic's top, from which the height is taken, is at its highest O, and 0.22 Å above the bare face's. Of the atoms in its outer 1 Å, 4 of 4 O have risen by 0.16 to 0.22 Å and 2 of 4 Bi have risen by 0.14 to 0.25 Å. The rest have kept their heights within 0.1 Å."]}, "run_times": ["search of a film's placings with PET-MAD (184 atoms): 110 s on 16 vCPUs (AMD EPYC).", "r²SCAN+rVV10 relaxation of a slab, 5 runs (64 to 184 atoms): 152 to 752 s each on 16 vCPUs (AMD EPYC, Intel Xeon).", "r²SCAN+rVV10 levels of a slab (184 atoms): 266 s on 16 vCPUs (AMD EPYC)."]}